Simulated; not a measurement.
{"formula": "CsC8", "space_group": "P6_222", "property": "surface energy and work function", "of": {"face": "(0 0 0 1)", "termination": "half a plane of Cs, with 8 C at 3.00 Å beneath it as cut"}, "method": {"name": "r²SCAN on a slab", "program": "dft", "known_error": "In our r²SCAN tests, work functions were 0.2 eV too low on average and up to 0.7 (37 faces of 16 crystals), and five elements' mean surface energies within 21% of measurement; compounds' are untested."}, "notes": ["The surface stress is rough: in our test on one face of a metal, it went from 0.8 to 1.9 N/m with the mesh and the thickness.", "The cut leaves half of one plane on each side, and a face that ends in a whole plane can have very different values.", "The cut breaks 28.3 Cs–C (3.32 to 3.34 Å) bonds per nm², for the two new faces together.", "The slab is bare and stoichiometric. A learned potential (PET-OMat) chose its cut and starting positions, from which r²SCAN relaxed it. A reconstruction may have been missed, and no other thickness was tried."], "caution": "Some of these results are doubtful; see the notes after them.", "values": {"surface_energy_J_per_m2": 0.25, "work_function_eV": 1.99, "tensile_surface_stress_averaged_over_directions_N_per_m": 0.6, "outer_atoms_move_out_from_slab_middle_A": {"Cs": -0.05}}, "structure": {"cell": {"a": 4.949, "c": 17.988}, "sites": [["Cs", "3c", 0.5, 0, 0], ["C", "6j", 0.1667, 0.3334, 0.5], ["C", "6j", 0.3333, 0.6666, 0.5], ["C", "12k", 0.1666, 0.3334, 0.8348]], "relaxed_in": "r²SCAN", "starting_structure": "a calculated one from the Materials Cloud three-dimensional crystals database, as copied in the data set Massive Atomic Diversity", "slab": {"atoms": 54, "thickness_A": 18.0, "surface_cell": {"a": 4.95, "b": 8.57, "gamma": 90.0}}}, "ground_state": {"method": "r²SCAN", "program": "dft", "energy_above_hull_meV_per_atom": 0, "magnetic_order": "none"}, "notes_on_the_results": {"notes": ["Those differ slightly, which adds to the error of any difference between the runs, and can by itself fail a check.", "The atoms of so soft a crystal can stay where the learned potential left them, with forces under the limit, so the outer atoms' moves are unsure.", "The final run, on a finer mesh than the relaxation's, leaves forces of up to 0.09 eV/Å, so the moves are rough."]}, "run_times": {"this_property": ["The learned potential PET-OMat, first guess at the structure, which DFT may not use (27 atoms): 10 s on 4 vCPUs (AMD EPYC).", "The learned potential PET-OMat, screening and relaxations of candidate slabs, 2 runs: 8.1 min (at most 112 atoms, 5 faces) and 21 min (at most 200 atoms, 8 faces) on 16 vCPUs (AMD EPYC).", "r²SCAN relaxation in a fixed cell (54 atoms, 40 k-points, cell with vacuum, 7 steps): 63 s on 16 vCPUs (Intel Xeon).", "r²SCAN single point (54 atoms, 77 k-points, cell with vacuum): 72 s on 16 vCPUs (AMD EPYC).", "r²SCAN single point (54 atoms, 308 k-points): 1.8 min on 16 vCPUs (Intel Xeon).", "Together these used 8.9 vCPU-hours."]}}